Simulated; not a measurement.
{"formula": "Zr3NbBi", "space_group": "C2/m", "property": "electric field gradients and quadrupole couplings", "method": {"name": "r²SCAN", "program": "dft", "known_error": "In our tests on 74 crystals, 83 quadrupole couplings of various elements lay typically 10% from the measured ones, and within 25% four times in five, though small ones can be far off."}, "notes": ["The gradients are for atoms at rest. Vzz is the tensor's principal value of largest size. A coupling is the size of eQVzz/h, for the isotope's tabulated quadrupole moment Q (Stone, IAEA, INDC(NDS)-0833, 2021, and for Bi arXiv:2503.19488). A site's number counts its element's sites in the structure's order. The gradients are calculated with harder PAW data than usual, which can change the gradients at elements other than Bi by about a tenth.", "Spin–orbit coupling is left out, which can move the gradients at and beside Bi. In our tests it moved some heavy elements' by next to nothing, and Bi's in Bi₂Se₃ by over half."], "caution": "Some of these results are doubtful; see the notes after them.", "values": {"sites": {"Zr1": {"Vzz_1e21_V_per_m2": 4.73, "asymmetry": 0.42, "isotope": "91Zr", "quadrupole_coupling_size_MHz": 20.1, "highest_NQR_line_MHz": 5.84}, "Zr2": {"Vzz_1e21_V_per_m2": -3.28, "asymmetry": 0.03, "isotope": "91Zr", "quadrupole_coupling_size_MHz": 14.0, "highest_NQR_line_MHz": 4.19}, "Zr3": {"Vzz_1e21_V_per_m2": 5.37, "asymmetry": 0.21, "isotope": "91Zr", "quadrupole_coupling_size_MHz": 22.9, "highest_NQR_line_MHz": 6.8}, "Nb": {"Vzz_1e21_V_per_m2": -5.09, "asymmetry": 0.85, "isotope": "93Nb", "quadrupole_coupling_size_MHz": 39.4, "highest_NQR_line_MHz": 6.16}, "Bi": {"Vzz_1e21_V_per_m2": 14.1, "asymmetry": 0.22, "Vzz_axis": "at 70° to its shortest bond (to Zr)", "isotope": "209Bi", "quadrupole_coupling_size_MHz": 144, "highest_NQR_line_MHz": 23.9}}}, "structure": {"cell": {"a": 11.145, "b": 3.694, "c": 11.147, "beta": 94.53}, "sites": [["Zr", "4i", 0.0347, 0, 0.3548], ["Zr", "4i", 0.2507, 0, 0.7207], ["Zr", "4i", 0.4318, 0, 0.1326], ["Nb", "4i", 0.3385, 0, 0.4674], ["Bi", "4i", 0.1404, 0, 0.0869]], "relaxed_in": "r²SCAN", "starting_structure": "a calculated one from the Alexandria database"}, "ground_state": {"method": "r²SCAN", "program": "dft", "energy_above_hull_meV_per_atom": 95, "magnetic_order": "none"}, "notes_on_the_results": {"notes": ["By Löwdin's projections, Bi's p orbital along the axis of Vzz holds 1.21 electrons, and the two across it 1.23 each on average. These counts move charge from anions to cations, so they compare only between sites with like neighbours, and to about 0.03 electron. In our tests an imbalance of under 0.2 electron followed the gradient poorly.", "At Zr1, Zr2, Zr3 and Nb, a coarser mesh of k-points may change the gradient by up to a quarter, or by 0.04 × 10²¹ V/m² where it is small.", "Where the asymmetry is near 1, Vzz's sign and axis say little."]}, "run_times": {"this_property": ["r²SCAN single point with electric field gradients, 2 runs (10 atoms, 800 eV cutoff): 61 s (864 k-points) and 2.2 min (1,920 k-points) on 16 vCPUs (AMD EPYC).", "r²SCAN single point (10 atoms, 450 k-points): 22 s on 16 vCPUs (AMD EPYC).", "Together these used 57 vCPU-minutes."]}}